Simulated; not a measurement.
{"formula": "ZrGeO4", "space_group": "I4_1/a", "property": "point defect", "of": {"defect": "Cl on O's site"}, "method": {"name": "HSE06 supercell at one k-point, with the atoms held where r²SCAN left them after a search in PBEsol, and corrected for its size", "program": "VASP 6.6.1, with our DFT code for the band gap and the permittivities, and pydefect 0.10.1 for the correction", "known_error": "Twenty donors' levels were 0.13 eV from measured ones on average, but the eight deeper than 0.1 eV were 0.3 off and the worst 1.2."}, "notes": ["Charges from +1 to −1 were calculated, in a supercell of 96 atoms whose images lie 9.7 Å apart. There, at one mean-value k-point, away from Γ, VASP relaxed ten defect structures with PBEsol, and then, with r²SCAN, the best at each charge that the defect held. A relaxation stops, often at its first step in the second functional, once it is predicted to gain under 4 meV more in the first or 8 meV in the second, and that gain is counted. One that runs out of steps may have up to 50 meV left. The size correction (after Kumagai and Oba) uses a static permittivity of 14.5 to 18.4 by axis.", "Only the nearest neighbours are listed, so longer bonds may be left out.", "The remaining notes are on the crystal's structure and ground state.", "The gap in r²SCAN is typically 20 to 30% too narrow, by our tests."], "caution": "Some of these results are doubtful; see the notes after them.", "values": {"host_band_gap_eV": 5.78, "stable_charges": [1, -1], "transition_levels": [{"charges": "+1/-1", "above_valence_band_eV": 4.92, "below_conduction_band_eV": 0.86}]}, "structure": {"origin_choice": 2, "cell": {"a": 4.872, "c": 10.595}, "sites": [["Zr", "4a", 0, 0.25, 0.125], ["Ge", "4b", 0, 0.25, 0.625], ["O", "16f", 0.172, 0.0166, 0.2935]], "relaxed_in": "r²SCAN", "starting_structure": "a measured one from the Crystallography Open Database"}, "ground_state": {"method": "r²SCAN", "program": "our DFT code", "energy_above_hull_meV_per_atom": 0, "magnetic_order": "none"}, "notes_on_the_results": {"notes": ["VASP then ran HSE06 on three of the defect's structures and on the perfect cell, with the atoms held. Those are the states that were stable in r²SCAN or might become so, and the hybrid hasn't tested any other charge. The valence-band top is the perfect cell's highest level, moved by r²SCAN's step from its k-point to the true top, and the gap of 5.8 eV is HSE06's by our DFT code.", "As the Fermi level rises through the gap, the defect's charge goes from +1 to −1. (+1/−1) lies 4.92 eV above the valence-band top and 0.86 eV below the conduction-band bottom. It takes more than one electron at once (negative U), and there the charge 0 lies 0.46 eV higher.", "Counting from the valence-band top, the study from r²SCAN's energies, in the same gap, has (+1/−1) at 4.83 eV.", "At a charge of +1, it has 2 Ge at 2.27 to 2.74 Å, 2 Zr at 2.46 to 2.55 Å and 5 O at 2.63 to 2.75 Å, where O had 2 Ge at 1.77 to 2.73 Å, 2 Zr at 2.14 to 2.28 Å and 5 O at 2.57 to 2.79 Å. At a charge of −1, it has 2 Zr at 2.47 to 2.52 Å, 2 Ge at 2.49 to 2.78 Å and 9 O at 2.62 to 2.91 Å, where O had 2 Ge at 1.77 to 2.73 Å, 2 Zr at 2.14 to 2.28 Å and 9 O at 2.57 to 2.86 Å, and one Ge atom has moved 1.0 Å away from the defect's site.", "HSE06 often makes so wide a gap too narrow, by a few tenths of an eV or, in the widest, by over 2 eV, so levels may lie further from one edge or both than is given, and one just inside the true gap may be missed."]}, "run_times": {"this_property": ["Our DFT code, r²SCAN single point (12 atoms, 75 k-points): 4 s on 4 vCPUs (Intel Xeon).", "Our DFT code, HSE06 single point with band energies (12 atoms, 4×4×4 k-mesh, bands at 4 k-points): 38 s on 16 vCPUs (AMD EPYC).", "Our DFT code, r²SCAN single point with band energies (12 atoms, 147 k-points, bands at 4 k-points): 8 s on 4 vCPUs (AMD EPYC).", "Our DFT code, r²SCAN DFPT Γ-point phonons, permittivity and Born charges with their ground state (12 atoms, 75 k-points, further k-points of its own for the field's response): 14 s on 16 vCPUs (AMD EPYC).", "pydefect, finite-size charge corrections, 17 runs: 2 to 4 s each on 4 vCPUs (AMD EPYC), summing to 44 s.", "Its runs, timed or not, include those on the perfect crystal, and the semilocal search for the defect's structures."]}}